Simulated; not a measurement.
{"formula": "Yb(H2PO2)3", "space_group": "C2/m", "property": "orbital make-up of the electronic states", "method": {"name": "r²SCAN+rVV10, with Löwdin's projections of the states", "program": "our DFT code", "known_error": "In our tests on 61 crystals, our DFT code and VASP agreed within 0.05 eV on a centre and 1 point on a share nine times in ten, but another choice of orbitals often changes a share by 10 to 60% of itself, and typically moves a centre by 0.1 eV, or by 0.3 for an early metal's d and 0.7 for a metal's p."}, "notes": ["Our DFT code projects the states on free atoms' orbitals, made orthogonal by Löwdin's method, and our own script averages over energy, so counts and shares are approximate.", "A shell's centre is the mean energy of the middle 80% of its filled states, over all its element's atoms, and its marks are the means around their 10% and 90% points. Its count includes its share of the bonds, so a formally empty shell has one too.", "What a shell has below the lowest energy that is counted, as in the 2s bands of N, O and F, is left out, so its count can be short.", "Energies are from the valence-band top, and states are counted down to −12 eV. A shell may have gaps between its marks, so its centre is a mean and needn't be a level. Weight in a distant band can pull a mark far out, and the centre too.", "The shares of the highest filled and the lowest empty state are means over any states that are degenerate with them. Those within 0.3 eV can differ, since a flatter band nearby can outweigh that state.", "The rest of the states lies in shells that aren't named, such as most elements' outer s, or in no orbital, as between the atoms. Most metals' empty p shells aren't projected on, so their neighbours' counts and shares take in part of that weight.", "The d shell of Yb is wide enough to take in part of the neighbours' states, so its weight in the filled states can be too high.", "These states are calculated without spin–orbit coupling, which would split Yb 4f.", "The remaining notes are on the crystal's structure and ground state.", "r²SCAN binds trivalent Yb too weakly, by about 0.6 eV for each Yb atom beyond its usual error, and divalent YbCl₂ by 0.4, in our tests against measurement. It also puts Yb's filled 4f levels too high, which narrows the gap of a compound of divalent Yb or closes it.", "Beside the open 4f shell of trivalent Ce, Eu or Yb, the gap in r²SCAN+rVV10 usually opens at the 4f levels, and was 4 to 8 times too narrow in our tests on five oxides.", "With spin–orbit coupling a gap in r²SCAN+rVV10 is usually too narrow, so it needn't be nearer the real one than the gap without.", "r²SCAN+rVV10 can choose the wrong magnetic order, or give one to a crystal that really has none."], "caution": "The crystal's structure or ground state is in some doubt; see the notes after the results.", "values": {"filled_shells": {"Yb 5d": {"electrons_per_atom": 1.2, "centre_eV": -3.78, "lower_mark_eV": -6.5, "upper_mark_eV": -1.7}, "Yb 4f": {"electrons_per_atom": 13.0, "centre_eV": -1.2, "lower_mark_eV": -2.3, "upper_mark_eV": -0.2}, "H 1s": {"electrons_per_atom": 1.0, "centre_eV": -4.39, "lower_mark_eV": -9.2, "upper_mark_eV": -0.8}, "P 3p": {"electrons_per_atom": 1.9, "centre_eV": -5.27, "lower_mark_eV": -7.5, "upper_mark_eV": -3.7}, "O 2p": {"electrons_per_atom": 5.0, "centre_eV": -2.83, "lower_mark_eV": -5.8, "upper_mark_eV": -1.0}}, "shares_within_0.3_eV_of_the_valence_band_top_percent": {"Yb 4f": 88, "O 2p": 9, "H 1s": 2, "the rest": 1}, "shares_within_0.3_eV_of_the_conduction_band_bottom_percent": {"Yb 4f": 93, "O 2p": 5, "H 1s": 1, "the rest": 1}, "shares_of_the_highest_filled_state_percent": {"Yb 4f": 70, "O 2p": 23, "H 1s": 6, "the rest": 2}, "shares_of_the_lowest_empty_state_percent": {"Yb 4f": 93, "O 2p": 5, "H 1s": 1, "the rest": 1}, "other_spins_edge_below_the_valence_band_top_eV": 0.34, "other_spins_edge_above_the_conduction_band_bottom_eV": 4.18, "top_and_bottom_have_opposite_spins": false}, "structure": {"cell": {"a": 13.628, "b": 5.692, "c": 11.807, "beta": 121.99}, "sites": [["Yb", "2a", 0, 0, 0], ["Yb", "2c", 0, 0, 0.5], ["H", "4i", 0.2021, 0, 0.3856], ["H", "4i", 0.2839, 0, 0.2639], ["H", "4i", 0.3297, 0, 0.648], ["H", "4i", 0.4771, 0, 0.2222], ["H", "8j", 0.237, 0.1954, 0.8724], ["P", "4i", 0.1672, 0, 0.8545], ["P", "4i", 0.3098, 0, 0.3963], ["P", "4i", 0.4212, 0, 0.7821], ["O", "4i", 0.0622, 0, 0.7139], ["O", "4i", 0.1434, 0, 0.9662], ["O", "8j", 0.0847, 0.2745, 0.154], ["O", "8j", 0.1281, 0.2735, 0.5369]], "relaxed_in": "r²SCAN+rVV10", "starting_structure": "a measured one from the Crystallography Open Database"}, "ground_state": {"method": "r²SCAN+rVV10", "program": "our DFT code", "energy_above_hull_meV_per_atom": 62, "magnetic_order": "ferromagnetic", "kind_of_order_is_decided_in_this_method": false}, "notes_on_the_results": {"notes": ["The remaining notes are on the crystal's structure and ground state.", "Its volume ends 5% smaller than in the measured structure from which it began. The calculation leaves out thermal and zero-point expansion.", "The magnetic order is undecided, since the lowest states are too close to rank with confidence."]}, "run_times": {"this_property": ["Our DFT code, r²SCAN+rVV10 single point with density of states (32 atoms, 5×5×5 k-mesh, 11×11×11 k-mesh for the density of states, spin-polarised): 5.7 min on 16 vCPUs (AMD EPYC)."]}}